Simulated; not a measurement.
{"formula": "Ti6IrIn", "space_group": "Pm-3", "property": "electric field gradients and quadrupole couplings", "method": {"name": "r²SCAN", "program": "dft", "known_error": "In our tests on 74 crystals, none a known magnet or with a U, 83 quadrupole couplings lay typically 10% from the measured ones, but small ones can be far off, and in four salts with nearly degenerate d orbitals Fe's Mössbauer splittings were mostly 1.6 to 3 times too large."}, "notes": ["The gradients are for atoms at rest. Vzz is the tensor's principal value of largest size. A coupling is the size of eQVzz/h, for the isotope's tabulated quadrupole moment Q (Stone, IAEA, INDC(NDS)-0833, 2021).", "Spin–orbit coupling is left out, which can move the gradients at and beside Ir and In. In our tests it moved some heavy elements' by next to nothing, and Bi's in Bi₂Se₃ by over half.", "The gradients are those of the magnetic state, whose order, uneven filling of the orbitals or slight distortion can give a site a gradient or an asymmetry that the structure's symmetry forbids. Where it makes a site's atoms differ, the largest is given. An NQR line leaves out the hyperfine field of that order, which would split it."], "caution": "Some of these results are doubtful; see the notes after them.", "structure": {"cell": {"a": 5.112}, "sites": [["Ti", "6f", 0.2361, 0, 0.5], ["Ir", "1a", 0, 0, 0], ["In", "1b", 0.5, 0.5, 0.5]], "relaxed_in": "r²SCAN", "starting_structure": "a calculated one from the Open Quantum Materials Database"}, "values": {"sites": {"Ti": {"Vzz_1e21_V_per_m2": -4.51, "asymmetry": 0.66, "Vzz_axis": "along ⟨100⟩", "isotope": "49Ti", "quadrupole_coupling_size_MHz": 26.9, "highest_NQR_line_MHz": 5.5}, "Ir": {"Vzz_1e21_V_per_m2": null}, "In": {"Vzz_1e21_V_per_m2": 0.45, "asymmetry": 0.0, "isotope": "115In", "quadrupole_coupling_size_MHz": 8.34, "highest_NQR_line_MHz": 1.39}}}, "ground_state": {"method": "r²SCAN", "program": "dft", "energy_above_hull_meV_per_atom": 43, "magnetic_order": "antiferromagnetic"}, "notes_on_the_results": {"notes": ["In 10²¹ V/m², Vzz comes out as −0.08 (asymmetry 0.00) at Ir. That isn't given as a value, since this run lacks the harder PAW data that we use for that element.", "At In, a coarser mesh of k-points may change the gradient by up to a quarter, or by 0.04 × 10²¹ V/m² where it is small.", "The remaining notes are on the crystal's structure and ground state.", "DFT often gives a metal weak moments that the real one lacks, so this one's may not be real.", "In its magnetic order, a distortion strains the crystal by up to 0.5% and shifts atoms by up to 0.01 Å, which is averaged out in the structure that is given."]}, "run_times": {"this_property": ["r²SCAN single point with electric field gradients, 2 runs (16 atoms, spin-polarised): 28 s (7×7×7 k-mesh) and 44 s (9×9×9 k-mesh) on 16 vCPUs (AMD EPYC)."]}}